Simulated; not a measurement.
{"formula": "HfZr3Si4", "space_group": "Pm", "property": "electric field gradients and quadrupole couplings", "method": {"name": "r²SCAN", "program": "dft", "known_error": "In our tests on 74 crystals, 83 quadrupole couplings of various elements lay typically 10% from the measured ones, and within 25% four times in five, though small ones can be far off."}, "notes": ["The gradients are for atoms at rest. Vzz is the tensor's principal value of largest size. A coupling is the size of eQVzz/h, for the isotope's tabulated quadrupole moment Q (Stone, IAEA, INDC(NDS)-0833, 2021). A site's number counts its element's sites in the structure's order.", "Spin–orbit coupling is left out, which can move the gradients at and beside Hf. In our tests it moved some heavy elements' by next to nothing, and Bi's in Bi₂Se₃ by over half."], "structure": {"cell": {"a": 5.295, "b": 3.787, "c": 6.972, "beta": 90.11}, "sites": [["Hf", "1a", 0, 0, 0], ["Zr", "1a", 0.2498, 0, 0.4996], ["Zr", "1b", 0.5007, 0.5, 0.8513], ["Zr", "1b", 0.7505, 0.5, 0.3501], ["Si", "1a", 0.5129, 0, 0.1317], ["Si", "1a", 0.7386, 0, 0.6333], ["Si", "1b", 0.0128, 0.5, 0.7199], ["Si", "1b", 0.2368, 0.5, 0.2164]], "relaxed_in": "r²SCAN", "starting_structure": "a calculated one from the Open Quantum Materials Database"}, "values": {"sites": {"Hf": {"Vzz_1e21_V_per_m2": -3.29, "asymmetry": 0.55, "Vzz_axis": "towards a neighbouring Si", "isotope": "177Hf", "quadrupole_coupling_size_MHz": 268, "highest_NQR_line_MHz": 55.6}, "Zr1": {"Vzz_1e21_V_per_m2": -1.6, "asymmetry": 0.38, "isotope": "91Zr", "quadrupole_coupling_size_MHz": 6.8, "highest_NQR_line_MHz": 1.99}, "Zr2": {"Vzz_1e21_V_per_m2": -1.57, "asymmetry": 0.01, "isotope": "91Zr", "quadrupole_coupling_size_MHz": 6.66, "highest_NQR_line_MHz": 2.0}, "Zr3": {"Vzz_1e21_V_per_m2": -1.59, "asymmetry": 0.14, "isotope": "91Zr", "quadrupole_coupling_size_MHz": 6.79, "highest_NQR_line_MHz": 2.03}, "Si1": {"Vzz_1e21_V_per_m2": -1.89, "asymmetry": 0.12}, "Si2": {"Vzz_1e21_V_per_m2": -1.97, "asymmetry": 0.01}, "Si3": {"Vzz_1e21_V_per_m2": -1.89, "asymmetry": 0.0}, "Si4": {"Vzz_1e21_V_per_m2": -1.89, "asymmetry": 0.03}}}, "ground_state": {"method": "r²SCAN", "program": "dft", "energy_above_hull_meV_per_atom": 1, "magnetic_order": "none"}, "notes_on_the_results": {"notes": ["At Zr1, Zr2, Zr3, Si1, Si2, Si3 and Si4, a coarser mesh of k-points may change the gradient by up to a quarter, or by 0.04 × 10²¹ V/m² where it is small."]}, "run_times": {"this_property": ["r²SCAN single point with electric field gradients, 2 runs (8 atoms): 25 s (1,296 k-points) and 41 s (2,816 k-points) on 16 vCPUs (AMD EPYC)."]}}